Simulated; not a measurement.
{"formula": "Cs2NaYCl6", "space_group": "Fm-3m", "property": "phonon spectrum", "method": {"name": "harmonic phonons by finite displacements in r²SCAN+rVV10", "program": "The DFT code for the forces and phonopy 4.13 for the interpolation, with our own scripts for the force constants and sums", "known_error": "In our tests of r²SCAN on insulators without moments, the highest optical frequency at Γ, without any longitudinal shift, was typically 1.3% from the measured one (91 crystals) and the entropy at 298 K 1.2% (62), with nine in ten within about 6 and 4%, but one soft polar mode was 30% too low."}, "notes": ["The force constants are from frozen waves at 6 distinct wavevectors, on a superlattice that is at least 21 Å across.", "The LO–TO splitting is from Born charges and ε∞ found by perturbation theory with r²SCAN.", "The optical frequencies at Γ are without the shift of the longitudinal modes.", "The sums over the modes are given whether or not the crystal survives to each temperature, and leave out anharmonicity and thermal expansion.", "An instability between the calculated wavevectors could be missed, as could a weak one to a uniform strain.", "The Debye temperature is that of a Debye spectrum with the same mean frequency, and can lie far from the usual one, which rests on the sound waves.", "The dispersion's lines are in the reciprocal axes of the conventional cell, and run from Γ up to the wave that doubles the primitive cell. A point with * is interpolated, which is least sure for the lowest branches, and can make a real mode imaginary. At ζ = 0 the longitudinal modes have their shift for that direction.", "The remaining notes are on the crystal's structure and ground state.", "The gap of a halide in r²SCAN+rVV10 is typically 25 to 35% too narrow, by our tests."], "values": {"has_imaginary_modes": false, "highest_frequency_cm-1": 314, "optical_frequencies_at_gamma_cm-1": [24, 24, 24, 47, 47, 47, 58, 58, 58, 80, 80, 80, 111, 111, 111, 125, 125, 125, 197, 197, 197, 235, 235, 276, 276, 276, 295], "highest_longitudinal_frequency_at_gamma_cm-1": 314, "frequencies_at_zone_boundary_cm-1": {"X": [28, 41, 41, 43, 45, 45, 55, 55, 60, 72, 73, 73, 84, 86, 86, 109, 109, 110, 110, 118, 132, 197, 197, 202, 235, 266, 276, 276, 279, 288], "L": [39, 39, 42, 42, 46, 51, 51, 57, 57, 62, 62, 68, 86, 93, 93, 117, 117, 126, 127, 127, 143, 168, 168, 175, 255, 255, 263, 263, 302, 312]}, "dispersion_cm-1": {"(ζ, 0, 0)": {"ζ = 0": [0, 0, 0, 24, 24, 24, 47, 47, 47, 58, 58, 67, 80, 80, 80, 111, 111, 125, 125, 125, 137, 197, 197, 198, 235, 235, 276, 276, 295, 314], "ζ = 1/2": [26, 27, 27, 45, 45, 47, 47, 49, 49, 58, 58, 82, 83, 83, 86, 110, 110, 119, 119, 129, 138, 172, 197, 197, 235, 251, 276, 276, 296, 301], "ζ = 1": [28, 41, 41, 43, 45, 45, 55, 55, 60, 72, 73, 73, 84, 86, 86, 109, 109, 110, 110, 118, 132, 197, 197, 202, 235, 266, 276, 276, 279, 288]}, "(ζ, ζ, 0)": {"ζ = 0": [0, 0, 0, 24, 24, 24, 47, 47, 47, 58, 58, 67, 80, 80, 80, 111, 111, 125, 125, 125, 137, 197, 197, 198, 235, 235, 276, 276, 295, 314], "ζ = 1/2": [36, 38, 43, 44, 48, 49, 50, 54, 54, 60, 63, 78, 81, 84, 92, 109, 118, 119, 126, 126, 139, 168, 173, 198, 244, 255, 263, 277, 298, 304], "ζ = 1": [28, 41, 41, 43, 45, 45, 55, 55, 60, 72, 73, 73, 84, 86, 86, 109, 109, 110, 110, 118, 132, 197, 197, 202, 235, 266, 276, 276, 279, 288]}, "(ζ, ζ, ζ)": {"ζ = 0": [0, 0, 0, 24, 24, 24, 47, 47, 47, 58, 58, 67, 80, 80, 80, 111, 111, 125, 125, 125, 137, 197, 197, 198, 235, 235, 276, 276, 295, 314], "ζ = 1/4*": [27, 27, 37, 40, 40, 40, 47, 47, 47, 63, 63, 74, 76, 85, 85, 116, 116, 122, 122, 126, 140, 184, 184, 187, 244, 244, 272, 272, 298, 313], "ζ = 1/2": [39, 39, 42, 42, 46, 51, 51, 57, 57, 62, 62, 68, 86, 93, 93, 117, 117, 126, 127, 127, 143, 168, 168, 175, 255, 255, 263, 263, 302, 312]}}, "density_of_states": {"bin_width_cm-1": 20, "percent_of_modes": [0, 7, 22, 12, 9, 10, 9, 1, 4, 6, 0, 1, 6, 7, 4, 2]}, "mean_frequency_cm-1": 126, "mean_frequency_by_element_cm-1": {"Cs": 47, "Na": 180, "Y": 163, "Cl": 138}, "debye_temperature_of_the_mean_frequency_K": 242, "widest_gap_cm-1": 33, "branch_groups": [{"branches": 15, "range_cm-1": [0, 93], "kinetic_energy_percent": {"Cl": 53, "Cs": 40}}, {"branches": 6, "range_cm-1": [108, 143], "kinetic_energy_percent": {"Cl": 82, "Y": 12}}, {"branches": 3, "range_cm-1": [168, 202], "kinetic_energy_percent": {"Na": 76, "Cl": 12, "Y": 11}}, {"branches": 6, "range_cm-1": [235, 314], "kinetic_energy_percent": {"Cl": 79, "Y": 16}}], "zero_point_energy_meV_per_atom": 23.5, "vibrational_free_energy_meV_per_atom": {"50 K": 22, "100 K": 14, "200 K": -15, "298 K": -55, "600 K": -221, "1000 K": -501}, "vibrational_entropy_J_per_K_mol_atoms": {"50 K": 9.0, "100 K": 19.8, "200 K": 34.3, "298 K": 43.7, "600 K": 60.7, "1000 K": 73.4}, "isochoric_heat_capacity_J_per_K_mol_atoms": {"50 K": 12.3, "100 K": 18.6, "200 K": 22.8, "298 K": 23.9, "600 K": 24.7, "1000 K": 24.8}, "isochoric_specific_heat_at_298_K_J_per_g_K": 0.405, "mean_on_site_force_constant_N_per_m": {"Cs": 19, "Na": 46, "Y": 182, "Cl": 55}, "rms_displacement_along_one_axis_at_298_K_Å": {"Cs": 0.171, "Na": 0.128, "Y": 0.108, "Cl": 0.185}, "rms_displacement_along_one_axis_at_0_K_Å": {"Cs": 0.054, "Na": 0.067, "Y": 0.042, "Cl": 0.072}}, "measured": ["Measured: highest zone-centre phonon 285 cm⁻¹ (Raman spectroscopy)."], "structure": {"cell": {"a": 10.64}, "sites": [["Cs", "8c", 0.25, 0.25, 0.25], ["Na", "4a", 0, 0, 0], ["Y", "4b", 0.5, 0.5, 0.5], ["Cl", "24e", 0.254, 0, 0]], "relaxed_in": "r²SCAN+rVV10", "starting_structure": "a measured one from the Crystallography Open Database"}, "ground_state": {"method": "r²SCAN+rVV10", "program": "dft", "energy_above_hull_meV_per_atom": 0, "magnetic_order": "none"}, "notes_on_the_results": {"notes": ["The zone's boundary is listed only where a wave doubles the cell. The softest mode there has 100% of its kinetic energy on Cl, and moves the atoms mostly across the wavevector. Cl moves furthest."]}, "run_times": {"this_property": ["r²SCAN+rVV10 single point, 5 runs (10 atoms, 4×4×4 k-mesh): 12 to 25 s each on 4 vCPUs (AMD EPYC), summing to 1.7 min.", "r²SCAN+rVV10 single point, 20 runs: from 12 s (20 atoms, 32 k-points) to 27 s (40 atoms, 16 k-points) on 16 vCPUs (AMD EPYC), summing to 6.2 min.", "r²SCAN DFPT permittivity and Born charges with their ground state (10 atoms, 3×3×3 k-mesh, further k-points of its own for the field's response): 16 s on 4 vCPUs (AMD EPYC).", "phonopy, phonon spectrum and thermal properties from given force constants (10 atoms): 2 s on 4 vCPUs (Intel Xeon).", "phonopy, phonon density of states from given force constants (10 atoms): 2 s on 4 vCPUs (Intel Xeon).", "phonopy, phonon dispersion from given force constants (10 atoms): 2 s on 4 vCPUs (Intel Xeon).", "Together these used 1.8 vCPU-hours."]}}